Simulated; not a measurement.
{"formula": "LiCeCuS3", "space_group": "P2_1/m", "property": "Bader charges", "method": {"name": "r²SCAN, with Bader's analysis of the density", "program": "our DFT code", "known_error": "In our tests on over 100 crystals, our DFT code's and VASP's mean charges of an element differed by 0.01 e in the median, and by about 0.3 e at most, in perchlorates, where our DFT code's match a calculation with all the electrons."}, "notes": ["Sites are numbered by element in the order of the structure's list, and are given only where an element's atoms differ by 0.05 e or more.", "A Bader charge is not an oxidation state: in a salt it's usually smaller, and in an alloy it also counts how the atoms share the space.", "Our own script averages the atoms' charges, and gives any maximum of the density on a bond between two like atoms of a non-metal or metalloid to those atoms.", "The remaining notes are on the crystal's structure and ground state.", "r²SCAN leaves the 4f electron of trivalent Ce at the Fermi level, which can make an insulator a metal. A partly filled 4f shell has several states in r²SCAN, and a calculation can end in one that is up to 0.1 eV per atom above the lowest.", "r²SCAN puts Cu's and Ag's filled d levels too high, so such a compound's gap is typically 0.6 to 1.1 eV too narrow, and can close."], "caution": "The crystal's structure or ground state is in some doubt; see the notes after the results.", "values": {"mean_charges_e": {"Li": 0.9, "Ce": 1.93, "Cu": 0.47, "S": -1.1}, "charges_of_unlike_sites_e": {"S1": -1.19, "S2": -0.99, "S3": -1.12}, "mean_basin_volumes_Å3": {"Li": 3.7, "Ce": 18.5, "Cu": 12.1, "S": 26.8}}, "structure": {"cell": {"a": 7.559, "b": 3.766, "c": 8.274, "beta": 103.22}, "sites": [["Li", "2e", 0.1513, 0.25, 0.1476], ["Ce", "2e", 0.6913, 0.25, 0.2321], ["Cu", "2e", 0.5958, 0.25, 0.5918], ["S", "2e", 0.081, 0.25, 0.8373], ["S", "2e", 0.2697, 0.25, 0.4935], ["S", "2e", 0.5892, 0.25, 0.8647]], "relaxed_in": "r²SCAN", "starting_structure": "a calculated one from the Alexandria database"}, "ground_state": {"method": "r²SCAN", "program": "our DFT code", "energy_above_hull_meV_per_atom": 33, "magnetic_order": "none"}, "notes_on_the_results": {"notes": ["The remaining notes are on the crystal's structure and ground state.", "Its Ce comes out tetravalent, with no moment, which is doubtful in a compound without N, O, F or Cl: in our tests Ce was trivalent in all 30 such compounds that had a gap and a measured structure, though most of their formulas ask for that. So the real crystal, if it exists, may have moments on Ce, and then a narrower gap or none, whatever the method's usual error."]}, "run_times": {"this_property": ["Our DFT code, r²SCAN single point with Bader charges (12 atoms, 168 k-points): 95 s on 4 vCPUs (Intel Xeon)."]}}